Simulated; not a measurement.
{"formula": "VCrRuAl", "space_group": "F-43m", "property": "magnetic moments under pressure", "method": {"name": "r²SCAN, from cells of slightly less and more volume with the shape and atoms relaxed, at 0 K", "program": "dft", "known_error": "In our tests of r²SCAN on three strongly magnetic metals, the net moment's fall with pressure was within 12% of the measured one in two of them, but three times too small in YFe₂, and in 29 crystals whose d ln m/d ln V was 1 or more, another meta-GGA found no magnetic order in half, and typically differed by a factor of two in the rest."}, "notes": ["r²SCAN can give V, Cr or Mn moments that are too large, or that the real metal lacks, and may then make it far too soft. In one test, on ten metals in which a third or more of the atoms were of those elements and had at least 1 μB, three bulk moduli were 24 to 43% below the measured ones, and the rest within 18%.", "The remaining notes are on the crystal's structure and ground state.", "r²SCAN puts the magnetic metals Cr, Fe and Co too low in energy beside many of their compounds, so one that has been made can seem unstable, most of all where that element is among its competing phases.", "r²SCAN can give a metal moments that are too large, or that the real one lacks, and can choose the wrong order."], "values": {"log_moment_slope_with_log_volume": 1.55, "hydrostatic_bulk_modulus_GPa": 184}, "structure": {"cell": {"a": 5.993}, "sites": [["V", "4a", 0, 0, 0], ["Cr", "4c", 0.25, 0.25, 0.25], ["Ru", "4d", 0.75, 0.75, 0.75], ["Al", "4b", 0.5, 0.5, 0.5]], "relaxed_in": "r²SCAN", "starting_structure": "a calculated one from the Open Quantum Materials Database"}, "ground_state": {"method": "r²SCAN", "program": "dft", "energy_above_hull_meV_per_atom": 34, "magnetic_order": "ferrimagnetic"}, "notes_on_the_results": {"notes": ["With 2% less and more volume (steps of 0.02 in ln V), and the shape and atoms relaxed, in the same magnetic order, the pressure changes by +3.86 and −3.51 GPa, which is a bulk modulus of 184 GPa.", "The integral of the spin density's size, which is 1.15 μB per atom, changes by −3.07% when squeezed and by +3.13% when stretched, so d ln m/d ln V is 1.55. The net moment doesn't change."]}, "run_times": {"this_property": ["r²SCAN relaxation in a fixed cell, 3 runs (4 atoms, 16×16×16 k-mesh, spin-polarised, 1 step): 10 to 13 s each on 16 vCPUs (Intel Xeon), summing to 35 s."]}}